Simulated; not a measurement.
{"formula": "C14H14ClN3O", "space_group": "P-1", "property": "Bader charges", "method": {"name": "r²SCAN+rVV10, with Bader's analysis of the density", "program": "our DFT code", "known_error": "In our tests on over 100 crystals, our DFT code's and VASP's mean charges of an element differed by 0.01 e in the median, and by about 0.3 e at most, in perchlorates, where our DFT code's match a calculation with all the electrons."}, "notes": ["Sites are numbered by element in the order of the structure's list, and are given only where an element's atoms differ by 0.05 e or more.", "A Bader charge is not an oxidation state: in a salt it's usually smaller, and in an alloy it also counts how the atoms share the space.", "Our own script averages the atoms' charges, and gives any maximum of the density on a bond between two like atoms of a non-metal or metalloid to those atoms.", "The remaining notes are on the crystal's structure and ground state.", "In a crystal of molecules, the gap in r²SCAN+rVV10 was typically 35 to 45% narrower than by G₀W₀ in our tests."], "values": {"mean_charges_e": {"C": 0.23, "H": 0.2, "O": -1.22, "N": -1.33, "Cl": -0.76}, "charges_of_unlike_sites_e": {"C1": -0.04, "C2": -0.04, "C3": -0.04, "C4": -0.03, "C5": -0.03, "C6": 0.01, "C7": 0.02, "C8": 0.39, "C9": -0.03, "C10": 0.38, "C11": -0.02, "C12": 1.74, "C13": 0.5, "C14": 0.38, "H1": 0.07, "H2": 0.04, "H3": 0.05, "H4": 0.06, "H5": 0.06, "H6": 0.06, "H7": 0.08, "H8": 0.52, "H9": 0.07, "H10": 0.53, "H11": 0.49, "H12": 0.62, "H13": 0.06, "H14": 0.08}, "mean_basin_volumes_Å3": {"C": 9.9, "H": 5.3, "O": 15.6, "N": 14.0, "Cl": 37.1}}, "structure": {"cell": {"a": 7.628, "b": 8.016, "c": 10.443, "alpha": 84.29, "beta": 81.21, "gamma": 85.9}, "sites": [["C", "2i", 0.0152, 0.235, 0.0401], ["C", "2i", 0.0729, 0.1179, 0.1345], ["C", "2i", 0.1386, 0.3279, 0.9558], ["C", "2i", 0.1217, 0.6722, 0.2997], ["C", "2i", 0.1464, 0.4979, 0.2982], ["C", "2i", 0.1644, 0.7543, 0.4014], ["C", "2i", 0.213, 0.398, 0.399], ["C", "2i", 0.2316, 0.6549, 0.5007], ["C", "2i", 0.2527, 0.0957, 0.1448], ["C", "2i", 0.2541, 0.48, 0.5001], ["C", "2i", 0.3193, 0.3053, 0.9626], ["C", "2i", 0.3347, 0.5517, 0.6822], ["C", "2i", 0.375, 0.1886, 0.059], ["C", "2i", 0.4576, 0.3922, 0.8647], ["H", "2i", -0.0228, 0.0433, 0.1991], ["H", "2i", 0.0942, 0.4199, 0.8826], ["H", "2i", 0.1246, 0.7487, 0.9697], ["H", "2i", 0.0688, 0.746, 0.2201], ["H", "2i", 0.1142, 0.4373, 0.2171], ["H", "2i", 0.1449, 0.8892, 0.4036], ["H", "2i", 0.2319, 0.2628, 0.3982], ["H", "2i", 0.3004, 0.8139, 0.6392], ["H", "2i", 0.3014, 0.0049, 0.217], ["H", "2i", 0.3373, 0.2948, 0.6464], ["H", "2i", 0.3952, 0.6544, 0.8374], ["H", "2i", 0.4229, 0.9185, 0.8657], ["H", "2i", 0.4323, 0.5747, 0.089], ["H", "2i", 0.517, 0.3053, 0.7934], ["O", "2i", 0.4468, 0.8307, 0.9358], ["N", "2i", 0.2832, 0.6947, 0.6151], ["N", "2i", 0.3192, 0.4203, 0.6145], ["N", "2i", 0.3913, 0.5448, 0.7965], ["Cl", "2i", 0.3654, 0.0395, 0.693]], "relaxed_in": "r²SCAN+rVV10", "starting_structure": "a measured one from the Crystallography Open Database"}, "ground_state": {"method": "r²SCAN+rVV10", "program": "our DFT code", "energy_above_hull_meV_per_atom": 167, "magnetic_order": "none"}, "notes_on_the_results": {"notes": ["The basins leave out 2% of the cell, where the density is under 0.001 electrons per bohr³.", "The remaining notes are on the crystal's structure and ground state.", "Its volume ends 6% smaller than in the measured structure from which it began. The calculation leaves out thermal and zero-point expansion."]}, "run_times": {"this_property": ["Our DFT code, r²SCAN+rVV10 single point with Bader charges (66 atoms, 72 k-points): 34 s on 16 vCPUs (AMD EPYC)."]}}